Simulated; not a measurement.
{"material": "amorphous Sb₂₀Si₁₉Se₃₉.₆S₂₁.₄", "family": "chalcogenide glasses", "design": {"Ge": 0, "As": 0, "Sb": 20, "Si": 19, "Ga": 0, "chalcogens": {"Se": 65, "S": 35}}, "nominal_atomic_percent": {"Sb": 20, "Si": 19, "Se": 39.65, "S": 21.35}, "method": "One small cell of this glass, which a learned potential quenched from the melt. r²SCAN-D3 in the DFT code relaxed the atoms without spin, in a cell whose volume the potential had set, and HSE06 was run on the result. A gap lies between a cell's highest filled and lowest empty levels at Γ. The gap without tail states leaves about four orbitals per hundred atoms out of each band. The formation energy is from the elements' crystals, with no correction. The quench is many orders of magnitude faster than any real melt's, and the glass has no hydrogen or pores, so a deposited film may be denser or lighter. This composition may crystallise or unmix when it is really melted. In tests r²SCAN-D3 lowered the potential's resting cells by 20 to 75 meV/atom, so the potential's structures are approximate. No glass with Sb and without Ge was compared with measurements. In such selenides this potential has given Sb four Se at 2.72 Å, where measured Ge–Ga–Sb–Se glasses have three at 2.58 Å, so this network may be its artefact.", "check_against_measurements": "None of these values has been checked against measurements.", "atoms_in_the_cell": {"S": 17, "Sb": 16, "Se": 31, "Si": 15}, "shows_crystalline_order": false, "formation_energy_ev_per_atom": -0.336, "r2scan_gap_ev": 1.098, "r2scan_gap_without_tail_states_ev": 1.695, "hse06_gap_ev": 1.454, "hse06_gap_without_tail_states_ev": 2.132, "relaxation": {"converged": true, "steps": 34, "energy_change_ev": -4.389, "largest_force_left_ev_per_angstrom": 0.057}, "structure_from_the_learned_potential": {"cubic_cell_side_angstrom": 13.533, "positions_angstrom": {"S": [[2.57, 4.647, 13.521], [12.446, 7.296, 9.54], [9.75, 7.493, 6.251], [2.518, 1.172, 12.305], [2.388, 3.687, 3.142], [2.194, 8.156, 13.09], [5.387, 4.038, 8.659], [9.102, 8.525, 9.951], [3.197, 12.26, 7.372], [0.313, 6.324, 1.87], [6.86, 0.197, 7.499], [9.395, 11.425, 7.794], [5.281, 6.868, 12.584], [1.245, 9.348, 2.7], [13.521, 3.425, 11.363], [6.42, 6.666, 6.905], [5.509, 3.841, 1.568]], "Sb": [[7.72, 12.418, 4.904], [2.02, 3.64, 9.974], [6.968, 1.018, 9.861], [3.284, 1.018, 1.132], [10.794, 5.779, 0.127], [12.21, 9.279, 8.141], [8.242, 5.092, 3.343], [11.15, 0.527, 6.497], [10.571, 2.735, 8.344], [3.957, 9.976, 8.318], [10.338, 10.652, 9.933], [2.751, 11.03, 5.038], [6.568, 4.819, 13.03], [7.57, 5.216, 8.718], [7.775, 7.572, 4.785], [3.742, 11.095, 0.051]], "Se": [[9.536, 1.145, 10.113], [11.28, 8.185, 12.841], [12.574, 0.061, 12.361], [0.087, 0.422, 8.445], [2.062, 12.336, 1.595], [2.907, 8.8, 6.291], [5.509, 13.426, 3.951], [10.054, 5.233, 11.21], [11.148, 8.593, 3.01], [5.642, 3.515, 5.032], [5.1, 10.154, 2.049], [5.483, 13.264, 0.142], [9.762, 1.616, 0.867], [0.022, 2.403, 1.267], [3.031, 5.509, 6.241], [0.694, 10.49, 9.277], [8.306, 6.367, 0.968], [10.793, 4.945, 3.815], [11.829, 12.836, 2.561], [6.888, 12.006, 10.505], [3.933, 6.962, 2.537], [0.359, 4.054, 7.963], [8.362, 11.733, 2.233], [2.478, 6.204, 10.275], [0.242, 11.492, 5.563], [12.756, 2.03, 5.144], [8.582, 3.603, 6.956], [9.072, 1.151, 4.534], [13.304, 7.132, 5.365], [2.792, 1.679, 6.137], [6.305, 10.131, 7.162]], "Si": [[13.297, 7.889, 3.209], [6.049, 12.217, 2.118], [7.355, 11.805, 8.298], [10.71, 7.383, 10.783], [11.93, 0.842, 0.866], [1.036, 12.014, 7.624], [3.217, 6.349, 12.416], [3.662, 4.825, 1.817], [11.098, 7.036, 4.692], [0.517, 1.799, 12.625], [5.16, 4.924, 6.756], [0.654, 2.084, 6.892], [1.963, 7.645, 1.611], [3.356, 3.606, 5.035], [9.698, 0.111, 2.562]]}}, "structure_relaxed_by_dft": {"cubic_cell_side_angstrom": 13.533, "positions_angstrom": {"S": [[2.692, 4.628, 13.505], [12.17, 7.26, 9.051], [9.506, 7.713, 5.936], [2.647, 0.803, 12.408], [2.555, 3.915, 3.195], [1.767, 8.01, 12.601], [5.322, 3.636, 8.841], [8.909, 8.255, 9.927], [3.304, 12.083, 7.749], [0.428, 6.558, 1.719], [6.424, 0.346, 7.699], [9.213, 11.498, 8.008], [5.001, 7.053, 12.224], [0.681, 9.698, 2.234], [0.064, 3.095, 11.494], [6.644, 6.351, 7.481], [5.724, 4.498, 1.709]], "Sb": [[7.653, 11.631, 5.378], [1.902, 3.372, 9.876], [6.133, 0.784, 10.109], [3.57, 1.017, 1.168], [10.417, 6.422, 0.253], [11.955, 9.547, 8.229], [8.72, 4.859, 3.243], [11.118, 0.158, 6.658], [10.402, 2.264, 8.751], [3.742, 9.628, 7.39], [9.972, 10.464, 10.198], [2.975, 12.159, 4.786], [6.603, 5.366, 13.002], [7.578, 4.68, 9.264], [7.634, 6.998, 4.522], [3.503, 10.477, 0.409]], "Se": [[8.456, 1.961, 10.54], [11.465, 8.437, 12.467], [12.644, 13.328, 12.591], [0.351, 0.439, 8.546], [2.435, 12.316, 2.042], [3.601, 9.649, 4.82], [5.895, 13.072, 3.973], [10.351, 5.208, 11.331], [10.826, 8.352, 2.635], [5.714, 3.494, 5.221], [5.735, 10.071, 1.626], [5.898, 0.2, 0.333], [10.15, 1.683, 1.43], [0.288, 2.131, 1.393], [3.229, 5.626, 6.445], [0.604, 10.472, 9.35], [7.978, 7.378, 0.194], [11.094, 4.898, 4.194], [11.987, 12.486, 2.693], [6.631, 11.82, 10.415], [3.811, 7.338, 2.284], [0.186, 3.96, 7.991], [8.684, 11.742, 1.761], [2.221, 5.919, 10.123], [0.452, 11.579, 5.632], [12.572, 1.835, 5.258], [9.05, 3.864, 7.292], [9.114, 0.485, 4.87], [13.136, 7.719, 5.175], [2.757, 1.861, 6.147], [6.332, 9.815, 7.414]], "Si": [[13.098, 8.035, 2.898], [6.449, 12.195, 1.93], [7.116, 11.923, 8.115], [10.709, 7.309, 10.608], [12.151, 0.604, 1.125], [1.151, 11.952, 7.724], [2.993, 6.319, 12.221], [3.71, 5.147, 1.809], [11.008, 7.102, 4.602], [0.654, 1.501, 12.745], [5.283, 4.82, 7.069], [0.584, 2.042, 6.87], [1.958, 8.265, 1.236], [3.481, 3.809, 5.099], [9.898, 13.386, 2.77]]}}, "run_times": ["a learned potential's quench at 0.5 K/ps in LAMMPS, 4 melts to a run, 4 runs (399 to 401 atoms): 6,428 to 6,690 s each on 4 vCPUs (AMD EPYC).", "a learned potential's quench of 6 small cells in LAMMPS (80 atoms): 224 s on 4 vCPUs (AMD EPYC).", "r²SCAN-D3 relaxation, 6 runs (79 to 81 atoms): 133 to 427 s each on 16 vCPUs (AMD EPYC).", "r²SCAN-D3 single point, 6 runs (79 to 81 atoms): 7 to 15 s each on 16 vCPUs (AMD EPYC).", "HSE06 single point, 6 runs (79 to 81 atoms): 25 to 74 s each on 16 vCPUs (AMD EPYC, Intel Xeon)."]}